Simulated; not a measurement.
{"formula": "HgCdTeSe", "space_group": "R3m", "property": "surface energy and work function", "of": {"face": "(1 0 -1 1)", "terminations": ["half a plane of Hg, with Te at 1.45 Å beneath it as cut", "half a plane of Hg, with Se at 0.46 Å beneath it as cut"]}, "method": {"name": "r²SCAN+rVV10 on a slab", "program": "dft"}, "notes": ["The cut leaves half of one plane on each side, and a face that ends in a whole plane can have very different values.", "The cut breaks 4.5 Hg–Te (2.79 Å), 3.0 Cd–Se (2.69 Å) and 1.5 Hg–Se (2.67 Å) bonds per nm², for the two new faces together.", "The slab's two sides differ, so its energy and stress are their means, and any pair of numbers is in the order of the terminations.", "The slab is bare and stoichiometric. A learned potential (PET-OMat) chose its cut and starting positions, from which r²SCAN+rVV10 relaxed it, with its middle held.", "The values leave out spin–orbit coupling."], "caution": "Some of these results are doubtful; see the notes after them.", "values": {"mean_surface_energy_J_per_m2": null, "work_function_eV": null}, "structure": {"cell": {"a": 4.474, "c": 21.856}, "sites": [["Hg", "3a", 0, 0, 0], ["Cd", "3a", 0, 0, 0.4892], ["Te", "3a", 0, 0, 0.6189], ["Se", "3a", 0, 0, 0.122]], "relaxed_in": "r²SCAN+rVV10", "starting_structure": "a calculated one from the Alexandria database", "slab": {"atoms": 32, "thickness_A": 15.3, "surface_cell": {"a": 7.73, "b": 8.95, "gamma": 73.2}}}, "ground_state": {"method": "r²SCAN+rVV10", "program": "dft", "energy_above_hull_meV_per_atom": 41, "magnetic_order": "none"}, "notes_on_the_results": {"notes": ["More than 3.5 Å below the face, neighbouring atoms move 0.5 Å against each other as the slab relaxes, so it may no longer be a piece of this crystal. So its figures are unreliable, and none is given as a value.", "The remaining notes are on the crystal's structure and ground state.", "The ground state's bands, in r²SCAN+rVV10, touch or overlap only slightly, and that functional can close a real gap."], "on_the_method": {"known_error": "None applies, since it gives no value."}}, "run_times": {"this_property": ["The learned potential PET-OMat, first guess at the structure, which DFT may not use (4 atoms): 8 s on 4 vCPUs (Intel Xeon).", "The learned potential PET-OMat, screening and relaxations of candidate slabs, 3 runs (at most 112 atoms): from 29 s (1 face) to 3.5 min (12 faces) on 16 vCPUs (AMD EPYC), summing to 4.6 min.", "r²SCAN+rVV10 relaxation in a fixed cell, 5 runs (cell with vacuum): from 21 s (8 atoms, 81 k-points, 8 steps) to 2.1 min (32 atoms, 25 k-points, 6 steps) on 16 vCPUs (AMD EPYC), summing to 6.7 min.", "r²SCAN+rVV10 single point, 6 runs: from 44 s (16 atoms, 91 k-points, cell with vacuum) to 1.8 min (32 atoms, 49 k-points, cell with vacuum) on 16 vCPUs (AMD EPYC), summing to 7.0 min.", "r²SCAN+rVV10 single point, 4 runs: from 26 s (8 atoms, 169 k-points, cell with vacuum) to 2.1 min (4 atoms, 1,547 k-points) on 4 vCPUs (AMD EPYC), summing to 5.7 min.", "r²SCAN+rVV10 single point with band energies (28 atoms, 49 k-points, bands at 20 k-points, cell with vacuum): 2.0 min on 16 vCPUs (AMD EPYC).", "Together these used 5.8 vCPU-hours.", "These runs were for 5 cuts of its faces together."]}}